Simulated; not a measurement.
{"material": "amorphous SiO₂/largely crystalline HfO₂ with an oxide layer of 75% Zr and 25% Al", "family": "dipole layers between amorphous silica and largely crystalline hafnia", "design": {"dopant": "Zr", "codopant": "Al", "share": 25}, "added_cations_1e14_per_cm2": {"Al": 1.81, "Zr": 5.44}, "method": "Learned potentials made this structure. NEP89 quenched the two films, and PET-MAD relaxed them, and then, with every mass set to 25 u, melted the middle of the stack at 5000 K, held it at 3200 K for 4.5 ps, cooled it to 1400 K in 9 ps and then to 100 K, and relaxed it. r²SCAN at 500 eV (PAW, Γ point, dipole correction) then relaxed it for up to 12 steps, towards 0.12 eV/Å. Atoms tagged 0 stayed where the potentials put them, and those tagged 2 moved as one body. The undoped stacks' and crystalline oxides' values were calculated beforehand in the DFT code, with the same PAW files. A threshold shift is the vacuum step of a blank, which is the same stack with a layer of HfO₂, less this stack's.", "check_against_measurements": "This method missed its check: for six elements, differences between mean shifts were 0.32 V off, where 0.25 was allowed and predicting no change gives 0.44. That supports a large change's direction, and not its size. The other quantities are unchecked. Measured with Al alone, in other stacks: +40 mV for each 10¹⁴/cm² (Suarez-Segovia et al., IEEE Electron Device Letters), and +0.12 V for 0.56 nm of its oxide (Zheng et al., IEEE Transactions on Electron Devices, 2022). No measured shift was compared for Zr.", "limits": "There is no silicon channel, gate metal or fixed charge, and the layer was put at the interface by hand. The potentials have no explicit long-range electrostatics. PET-MAD's energies favour large dipoles more than r²SCAN's do, so it probably exaggerates differences between layers. The slab's free faces can set its gap. The melt's height is fixed by an assumed volume for each oxide, which the added thickness mostly repeats.", "note": "This is one small glass. Its step scatters from glass to glass by 0.6 to 1.2 V, depending on the layer, so only the mean of many is a prediction. A state's shares are as the DFT code divides it among the atoms, and another division would give other shares.", "zero_of_the_shifts": "The blank only adds HfO₂ to HfO₂, which should shift nothing, yet its vacuum step lies 0.26 ± 0.05 V from that of the stack with no layer, for an unknown cause. So the zero of these shifts is unsure by about that much, and those from the blank were mostly more negative than the measured ones. This layer's mean shift is negative from the blank and positive from the stack with no layer, so the calculation doesn't show which way it moves a threshold.", "threshold_shift_of_all_cells_V": {"mean": -0.049, "standard_error": 0.066, "cells": 128, "mean_from_the_stack_with_no_layer": 0.216}, "r2SCAN": {"vacuum_step_hafnia_less_silica_eV": 0.208, "slab_gap_eV": 3.734, "highest_filled_state_shares": {"O": 0.95, "Si": 0.0, "Hf": 0.05, "Zr": 0.0, "Al": 0.0}, "lowest_empty_state_shares": {"O": 0.4, "Si": 0.06, "Hf": 0.0, "Zr": 0.54, "Al": 0.0}, "threshold_shift_V": -1.603, "largest_force_left_eV_per_angstrom": 0.117, "dopants": {"Al": {"effective_coordination_number": 3.96, "oxygen_bond_angstrom": 1.776, "share_of_its_oxygens_on_Si": 0.29, "share_of_its_oxygens_on_Hf": 0.43}, "Zr": {"effective_coordination_number": 4.55, "oxygen_bond_angstrom": 2.038, "share_of_its_oxygens_on_Si": 0.43, "share_of_its_oxygens_on_Hf": 0.61}}, "Si_O_Si_bridges": 42, "oxygens_on_one_Si": 12, "O_O_bonds": 0}, "structure_from_the_learned_potentials": {"cell_angstrom": [10.5, 10.5, 29.0], "elements": "O O Si O Si O O O O O Si Si O O O O O O O Si O O Si O O O O O Si O O O O Si O Si O Si O O Si O O O Si O O O Si O Si Si Si Si Si O O O O O O O O O Si Si Si Si O Si O Si O O O Hf O O O O O O O Hf Hf O O O O O Hf Hf O O O O O O Hf Hf O O Hf O Hf O O Hf Hf O Hf Hf O O Hf O Hf O O Hf O O O O O O Hf O Hf O O Hf O O O Hf O Hf Hf O O Hf Hf O O Zr O O O O O O O Zr Zr Zr Al O Zr O Zr Al O O O O O", "tags": "11101100100001111100010011001010101110101001101101000000001100000111111121221212111222211121221111211111122112211222122221212222112211121122211211111111111111111111111", "positions_angstrom": [[0.636, 1.482, 9.965], [10.307, 4.287, 9.663], [1.924, 0.65, 9.525], [2.556, 7.418, 8.775], [4.264, 2.309, 13.835], [6.804, 0.102, 13.039], [2.048, 0.667, 7.948], [3.734, 3.728, 6.014], [1.512, 9.598, 9.93], [0.396, 8.59, 7.73], [4.088, 7.032, 8.424], [5.14, 9.681, 6.895], [4.251, 5.845, 7.337], [2.225, 9.053, 15.892], [4.427, 9.686, 10.91], [0.126, 2.885, 12.024], [0.724, 7.348, 10.435], [0.708, 5.36, 11.936], [7.866, 5.01, 7.625], [4.957, 4.532, 6.699], [5.914, 10.472, 8.097], [8.204, 0.032, 9.292], [1.022, 4.642, 8.588], [4.654, 8.32, 7.634], [6.056, 1.302, 10.335], [5.427, 7.924, 12.494], [7.579, 8.41, 7.926], [7.849, 2.363, 8.364], [10.182, 1.524, 11.274], [9.134, 9.117, 5.853], [3.402, 1.78, 15.134], [1.551, 3.405, 7.676], [6.994, 4.14, 10.006], [1.189, 8.236, 9.078], [6.68, 8.767, 10.282], [10.166, 4.284, 11.33], [1.81, 8.583, 13.23], [7.139, 3.821, 8.444], [3.09, 6.353, 11.87], [9.204, 5.132, 5.482], [1.82, 6.041, 10.992], [6.347, 9.361, 5.82], [3.873, 10.435, 6.222], [2.152, 5.148, 9.656], [4.604, 0.806, 10.976], [7.524, 7.031, 5.739], [6.113, 5.306, 12.155], [10.264, 0.137, 12.076], [2.306, 0.413, 6.364], [3.289, 1.269, 10.125], [7.704, 5.474, 6.077], [7.001, 9.549, 8.92], [0.225, 5.644, 5.87], [2.143, 3.384, 6.134], [7.676, 8.526, 6.3], [5.615, 3.677, 7.915], [6.231, 4.824, 5.67], [2.024, 1.841, 5.631], [4.803, 7.077, 9.891], [8.663, 1.9, 10.856], [0.423, 7.21, 5.414], [0.58, 5.734, 7.464], [1.295, 9.807, 5.698], [1.266, 4.502, 5.305], [0.193, 8.676, 6.138], [5.278, 8.284, 10.921], [7.173, 4.259, 11.602], [7.603, 1.468, 9.728], [8.705, 4.735, 11.812], [7.04, 1.639, 13.422], [4.342, 1.391, 12.481], [2.179, 7.932, 14.687], [9.254, 7.063, 21.86], [8.742, 4.655, 15.327], [7.505, 9.816, 23.634], [5.757, 8.527, 23.254], [7.347, 0.509, 19.907], [2.259, 4.544, 21.67], [3.786, 5.517, 20.037], [4.008, 2.133, 23.693], [8.388, 2.91, 19.378], [2.553, 0.718, 17.608], [1.463, 4.256, 15.685], [9.261, 3.285, 23.258], [0.506, 0.7, 22.16], [5.762, 4.535, 21.674], [0.51, 2.134, 23.687], [6.634, 6.445, 17.441], [7.672, 1.978, 16.788], [1.05, 2.99, 19.619], [9.255, 8.528, 23.252], [9.12, 9.849, 19.515], [4.002, 9.818, 23.628], [7.506, 7.376, 23.681], [3.73, 1.174, 20.088], [0.749, 5.832, 20.038], [5.689, 5.356, 15.003], [4.064, 6.284, 17.709], [7.506, 5.944, 22.154], [5.674, 9.625, 19.284], [5.201, 3.288, 19.509], [3.88, 3.816, 13.442], [5.542, 5.213, 18.935], [6.279, 3.948, 17.445], [2.338, 6.762, 18.974], [4.004, 7.378, 23.68], [4.006, 4.573, 23.626], [9.937, 4.064, 19.657], [2.132, 2.602, 16.549], [0.502, 9.819, 23.625], [4.005, 5.947, 22.154], [8.329, 6.807, 18.417], [7.338, 5.791, 19.892], [7.51, 2.131, 23.695], [4.007, 0.7, 22.166], [0.508, 4.574, 23.622], [5.213, 7.06, 16.223], [5.76, 9.786, 21.676], [2.257, 7.066, 21.856], [5.761, 3.282, 23.261], [2.259, 1.814, 21.872], [3.015, 3.571, 18.012], [5.756, 7.06, 21.864], [9.506, 5.112, 17.979], [2.254, 9.79, 21.67], [9.259, 4.539, 21.671], [2.259, 3.285, 23.256], [5.76, 1.81, 21.879], [2.337, 10.284, 19.483], [6.862, 8.205, 14.895], [9.257, 1.814, 21.874], [7.508, 0.697, 22.167], [0.438, 0.251, 20.062], [3.893, 8.873, 19.728], [1.732, 8.659, 18.5], [2.255, 8.53, 23.25], [0.29, 1.972, 16.313], [3.055, 3.235, 19.917], [0.505, 5.949, 22.148], [7.511, 4.572, 23.629], [9.25, 9.789, 21.674], [6.715, 2.213, 18.62], [0.324, 8.516, 16.96], [0.507, 7.378, 23.676], [8.352, 1.898, 14.297], [4.529, 5.698, 13.247], [5.461, 0.64, 17.925], [9.126, 7.318, 16.417], [9.215, 7.916, 13.199], [6.889, 2.847, 12.343], [0.798, 7.138, 15.066], [9.826, 8.07, 18.884], [9.661, 9.572, 15.252], [4.05, 10.32, 16.426], [9.237, 0.962, 15.962], [7.076, 3.768, 15.638], [5.964, 9.177, 13.708], [3.584, 7.06, 14.702], [10.493, 5.431, 16.082], [5.824, 2.234, 14.469], [0.139, 8.705, 12.246], [8.629, 8.156, 14.869], [9.661, 10.275, 17.653], [1.154, 6.545, 17.435], [7.36, 8.562, 19.133], [5.022, 8.785, 17.274], [4.659, 9.81, 14.661]]}, "structure_after_r2SCAN": {"cell_angstrom": [10.5, 10.5, 29.0], "elements": "O O Si O Si O O O O O Si Si O O O O O O O Si O O Si O O O O O Si O O O O Si O Si O Si O O Si O O O Si O O O Si O Si Si Si Si Si O O O O O O O O O Si Si Si Si O Si O Si O O O Hf O O O O O O O Hf Hf O O O O O Hf Hf O O O O O O Hf Hf O O Hf O Hf O O Hf Hf O Hf Hf O O Hf O Hf O O Hf O O O O O O Hf O Hf O O Hf O O O Hf O Hf Hf O O Hf Hf O O Zr O O O O O O O Zr Zr Zr Al O Zr O Zr Al O O O O O", "tags": "11101100100001111100010011001010101110101001101101000000001100000111111121221212111222211121221111211111122112211222122221212222112211121122211211111111111111111111111", "positions_angstrom": [[0.597, 1.494, 9.93], [10.307, 4.299, 9.653], [1.898, 0.667, 9.522], [2.556, 7.418, 8.775], [4.293, 2.422, 13.739], [6.806, 0.217, 12.914], [2.048, 0.667, 7.948], [3.734, 3.728, 6.014], [1.513, 9.607, 9.915], [0.396, 8.59, 7.73], [4.088, 7.032, 8.424], [5.14, 9.681, 6.895], [4.251, 5.845, 7.337], [2.272, 9.204, 15.771], [4.426, 9.729, 10.835], [0.125, 2.906, 12.002], [0.719, 7.358, 10.424], [0.738, 5.366, 11.923], [7.866, 5.01, 7.625], [4.957, 4.532, 6.699], [5.914, 10.472, 8.097], [8.2, 0.038, 9.287], [1.022, 4.642, 8.588], [4.654, 8.32, 7.634], [6.039, 1.344, 10.286], [5.412, 8.013, 12.471], [7.579, 8.41, 7.926], [7.849, 2.363, 8.364], [10.165, 1.552, 11.258], [9.134, 9.117, 5.853], [3.408, 1.937, 15.026], [1.551, 3.405, 7.676], [7.009, 4.215, 9.971], [1.189, 8.236, 9.078], [6.682, 8.772, 10.276], [10.176, 4.311, 11.323], [1.955, 8.801, 13.102], [7.139, 3.821, 8.444], [3.08, 6.456, 11.819], [9.204, 5.132, 5.482], [1.821, 6.071, 10.969], [6.347, 9.361, 5.82], [3.873, 10.435, 6.222], [2.156, 5.152, 9.644], [4.59, 0.852, 10.932], [7.524, 7.031, 5.739], [6.152, 5.476, 12.056], [10.267, 0.178, 12.058], [2.306, 0.413, 6.364], [3.259, 1.304, 10.102], [7.704, 5.474, 6.077], [7.001, 9.549, 8.92], [0.225, 5.644, 5.87], [2.143, 3.384, 6.134], [7.676, 8.526, 6.3], [5.615, 3.677, 7.915], [6.231, 4.824, 5.67], [2.024, 1.841, 5.631], [4.811, 7.095, 9.88], [8.638, 1.919, 10.86], [0.423, 7.21, 5.414], [0.58, 5.734, 7.464], [1.295, 9.807, 5.698], [1.266, 4.502, 5.305], [0.193, 8.676, 6.138], [5.263, 8.321, 10.896], [7.178, 4.378, 11.559], [7.597, 1.471, 9.726], [8.723, 4.786, 11.789], [7.043, 1.751, 13.322], [4.332, 1.463, 12.415], [2.26, 8.105, 14.549], [9.305, 7.305, 21.682], [8.772, 4.833, 15.171], [7.555, 10.058, 23.455], [5.808, 8.769, 23.075], [7.405, 0.727, 19.715], [2.309, 4.785, 21.492], [3.835, 5.739, 19.869], [4.059, 2.375, 23.514], [8.387, 3.163, 19.226], [2.572, 0.906, 17.446], [1.505, 4.431, 15.504], [9.311, 3.526, 23.08], [0.556, 0.941, 21.981], [5.813, 4.777, 21.495], [0.561, 2.375, 23.509], [6.691, 6.635, 17.305], [7.714, 2.161, 16.637], [1.062, 3.189, 19.477], [9.306, 8.77, 23.074], [9.178, 10.044, 19.354], [4.052, 10.059, 23.45], [7.556, 7.617, 23.502], [3.757, 1.407, 19.912], [0.791, 6.038, 19.854], [5.728, 5.513, 14.883], [4.121, 6.476, 17.558], [7.557, 6.186, 21.975], [5.746, 9.835, 19.13], [5.215, 3.508, 19.328], [3.938, 3.923, 13.306], [5.605, 5.421, 18.81], [6.34, 4.156, 17.297], [2.365, 6.943, 18.79], [4.054, 7.619, 23.501], [4.057, 4.814, 23.447], [9.964, 4.278, 19.496], [2.139, 2.794, 16.42], [0.552, 10.06, 23.446], [4.055, 6.188, 21.975], [8.395, 7.006, 18.257], [7.424, 5.998, 19.735], [7.561, 2.373, 23.516], [4.057, 0.941, 21.987], [0.558, 4.816, 23.443], [5.266, 7.253, 16.113], [5.811, 10.028, 21.497], [2.308, 7.308, 21.677], [5.811, 3.523, 23.082], [2.31, 2.055, 21.693], [2.989, 3.808, 17.861], [5.806, 7.301, 21.685], [9.576, 5.309, 17.8], [2.304, 10.031, 21.492], [9.309, 4.78, 21.492], [2.31, 3.527, 23.078], [5.81, 2.052, 21.7], [2.388, 10.488, 19.331], [6.894, 8.386, 14.808], [9.308, 2.056, 21.696], [7.558, 0.938, 21.988], [0.484, 0.456, 19.88], [3.965, 9.123, 19.562], [1.785, 8.842, 18.366], [2.306, 8.771, 23.071], [0.286, 2.187, 16.189], [3.078, 3.462, 19.766], [0.556, 6.19, 21.97], [7.561, 4.814, 23.45], [9.301, 10.031, 21.495], [6.743, 2.42, 18.459], [0.382, 8.715, 16.818], [0.557, 7.62, 23.497], [8.388, 2.021, 14.129], [4.569, 5.814, 13.186], [5.48, 0.852, 17.768], [9.195, 7.508, 16.265], [9.2, 7.958, 13.104], [6.83, 2.971, 12.266], [0.868, 7.288, 14.819], [9.892, 8.276, 18.727], [9.727, 9.738, 15.05], [4.078, 10.513, 16.308], [9.276, 1.129, 15.822], [7.117, 3.941, 15.498], [5.971, 9.315, 13.623], [3.646, 7.217, 14.598], [10.538, 5.618, 15.899], [5.842, 2.32, 14.389], [0.188, 8.769, 12.27], [8.654, 8.327, 14.749], [9.723, 10.454, 17.477], [1.212, 6.754, 17.226], [7.427, 8.76, 18.971], [5.093, 8.986, 17.13], [4.668, 9.974, 14.538]]}, "run_times": ["melt and quench of 2 cells with the learned potential PET-MAD, 64 runs (167 atoms): 2,811 to 7,148 s each on 4 vCPUs (AMD EPYC, Intel Xeon).", "r²SCAN relaxation, 128 runs (167 atoms): 130 to 963 s each on 16 vCPUs (AMD EPYC, Intel Xeon).", "HSE06 single point, 4 runs (167 atoms): 444 to 1,041 s each on 16 vCPUs (AMD EPYC, Intel Xeon)."]}